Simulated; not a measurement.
{"formula": "Hf3Pt2AuZn3", "space_group": "P-62m", "property": "plasma frequency and Fermi velocity", "method": {"name": "r²SCAN", "program": "The DFT code and BoltzTraP2 26.3.1", "known_error": "In our tests on 28 metals, its plasma frequencies missed the measured ones by 13% in the median and were mostly too high, most of all in the magnets Fe and FeSn, at 1.7 and 2.6 times the measured."}, "notes": ["BoltzTraP2 interpolated the bands from 120 irreducible k-points. The sums over the Fermi surface are at 300 K, without spin–orbit coupling. The plasma frequency is Drude's, unscreened. All electrons are taken to have one mean free path λ, which isn't calculated. Correlations that make electrons heavier are left out."], "structure": {"cell": {"a": 7.234, "c": 3.425}, "sites": [["Hf", "3f", 0.4014, 0, 0], ["Pt", "2d", "1/3", "2/3", 0.5], ["Au", "1a", 0, 0, 0], ["Zn", "3g", 0.7272, 0, 0.5]], "relaxed_in": "r²SCAN", "starting_structure": "a calculated one from the Open Quantum Materials Database"}, "values": {"plasma_frequency_eV": 3.68, "rms_fermi_velocity_1e5_m_per_s": 3.91, "resistivity_times_mean_free_path_1e-16_ohm_m2": 17.3, "lowest_plasma_frequency_eV": 2.21, "highest_plasma_frequency_eV": 5.56, "resistivity_times_mean_free_path_along_best_axis_1e-16_ohm_m2": 8.62, "resistivity_times_mean_free_path_along_worst_axis_1e-16_ohm_m2": 34.7}, "ground_state": {"method": "r²SCAN", "program": "dft", "energy_above_hull_meV_per_atom": 0, "magnetic_order": "none"}, "notes_on_the_results": {"notes": ["The plasma frequency is 2.21 eV in the ab plane and 5.56 along c, with a root mean square of 3.68. On their own k-mesh, these sums have 0.58 states per eV and atom at the Fermi level.", "The resistivity times λ is 34.7 × 10⁻¹⁶ Ω m² in the ab plane and 8.62 along c, with a harmonic mean of 17.3."]}, "run_times": {"this_property": ["r²SCAN single point with band energies, 2 runs (9 atoms, 432 k-points): 27 s (bands at 64 k-points) and 35 s (bands at 120 k-points) on 4 vCPUs (AMD EPYC).", "r²SCAN single point with band energies (9 atoms, 432 k-points, bands at 320 k-points): 19 s on 16 vCPUs (AMD EPYC).", "BoltzTraP2, band interpolation and Boltzmann transport, 2 runs (9 atoms, 6 bands): 7 s (120 irreducible k-points) and 9 s (64 irreducible k-points) on 4 vCPUs (AMD EPYC).", "Together these used 10 vCPU-minutes."]}}